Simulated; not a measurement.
{"formula": "Cs4CoCl6", "space_group": "Cc", "property": "Bader charges", "method": {"name": "r²SCAN+U+rVV10 (U = 2.3 eV on Co), with Bader's analysis of the density", "program": "our DFT code", "known_error": "In our tests on over 100 crystals, our DFT code's and VASP's mean charges of an element differed by 0.01 e in the median, and by about 0.3 e at most, in perchlorates, where our DFT code's match a calculation with all the electrons."}, "notes": ["Sites are numbered by element in the order of the structure's list, and are given only where an element's atoms differ by 0.05 e or more.", "A Bader charge is not an oxidation state: in a salt it's usually smaller, and in an alloy it also counts how the atoms share the space.", "Our own script averages the atoms' charges, and gives any maximum of the density on a bond between two like atoms of a non-metal or metalloid to those atoms.", "The remaining notes are on the crystal's structure and ground state.", "In our tests on five chlorides and bromides, the gap in r²SCAN with a U was up to 1.5 eV too narrow.", "r²SCAN+U+rVV10 can choose the wrong magnetic order, or give one to a crystal that really has none."], "caution": "The crystal's structure or ground state is in some doubt; see the notes after the results.", "values": {"mean_charges_e": {"Cs": 0.86, "Co": 1.19, "Cl": -0.77}, "charges_of_unlike_sites_e": {"Cl1": -0.85, "Cl2": -0.75, "Cl3": -0.73, "Cl4": -0.72, "Cl5": -0.85, "Cl6": -0.75}, "mean_basin_volumes_Å3": {"Cs": 39.1, "Co": 12.6, "Cl": 36.7}}, "structure": {"cell": {"a": 13.837, "b": 6.943, "c": 17.281, "beta": 103.63}, "sites": [["Cs", "4a", 0, 0.2449, 0], ["Cs", "4a", 0.0022, 0.2341, 0.3221], ["Cs", "4a", 0.1647, 0.2452, 0.7091], ["Cs", "4a", 0.3282, 0.2403, 0.0691], ["Co", "4a", 0.2932, 0.2522, 0.3082], ["Cl", "4a", 0.0453, 0.2589, 0.5196], ["Cl", "4a", 0.1685, 0.2561, 0.1941], ["Cl", "4a", 0.2627, -0.0095, 0.8856], ["Cl", "4a", 0.2917, 0.5206, 0.3808], ["Cl", "4a", 0.365, 0.2659, 0.6329], ["Cl", "4a", 0.4477, 0.2275, 0.2826]], "relaxed_in": "r²SCAN+U+rVV10 (U = 2.3 eV on Co)", "starting_structure": "a calculated one from the Alexandria database"}, "ground_state": {"method": "r²SCAN+U+rVV10", "program": "our DFT code", "energy_above_hull_meV_per_atom": 66, "magnetic_order": "ferromagnetic", "kind_of_order_is_decided_in_this_method": false}, "notes_on_the_results": {"notes": ["The basins leave out 4% of the cell, where the density is under 0.001 electrons per bohr³.", "The remaining notes are on the crystal's structure and ground state.", "The crystal's relaxation moved far from the starting structure.", "The magnetic order is undecided, since the lowest states are too close to rank with confidence."]}, "run_times": {"this_property": ["Our DFT code, r²SCAN+U+rVV10 single point with Bader charges (22 atoms, 72 k-points, spin-polarised): 67 s on 16 vCPUs (AMD EPYC)."]}}